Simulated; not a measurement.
{"formula": "GeS", "space_group": "Pnma", "property": "point defect", "of": {"defect": "Ga on Ge's site"}, "method": {"name": "r²SCAN+rVV10 supercell at one k-point, searched from several starting structures in PBEsol, corrected for its size, and set against HSE06's band edges", "program": "VASP 6.6.1, with our DFT code for the band edges and the permittivity, and pydefect 0.10.1 for the correction", "known_error": "Twenty donors' levels were 0.15 eV from measured ones on average, but the seven deeper than 0.1 eV were 0.4 off and the worst 1.4; formation energies were 0.5 eV off for Schottky and Frenkel pairs, nearly all in halides, and a like calculation of neutral oxygen vacancies was 0.8 eV off."}, "notes": ["Charges from +1 to −1 were calculated, in a supercell of 48 atoms whose images lie 9.6 Å apart. There, at one mean-value k-point, away from Γ, VASP relaxed seven defect structures with PBEsol, and then, with r²SCAN+rVV10, the best at each charge that the defect held. A relaxation stops, often at its first step in the second functional, once it is predicted to gain under 4 meV more in the first or 8 meV in the second, and that gain is counted. One that runs out of steps may have up to 50 meV left. The size correction (after Kumagai and Oba) uses a static permittivity of 16 to 20 by axis.", "Only the nearest neighbours are listed, so longer bonds may be left out.", "The remaining notes are on the crystal's structure and ground state.", "The gap in r²SCAN+rVV10 is typically 20 to 30% too narrow, by our tests."], "values": {"host_band_gap_eV": 1.69, "stable_charges": [1, 0, -1], "transition_levels": [{"charges": "+1/0", "above_valence_band_eV": 0.34, "below_conduction_band_eV": 1.35}, {"charges": "0/-1", "above_valence_band_eV": 0.64, "below_conduction_band_eV": 1.05}], "formation_energy_with_fermi_level_at_valence_band_top_eV": {"+1": 0.79, "0": 1.14, "-1": 1.78}, "formation_energy_with_fermi_level_in_mid_gap_eV": 0.94, "growth_for_these_energies": {"favours_the_defect": "most", "chemical_potentials_from_elements_at_0_K_eV": {"Ga": -1.14, "Ge": 0.0}, "in_equilibrium_with": ["the phases into which the crystal would decompose, in its place", "elemental Ge", "solid Ga₂S₃ from the Materials Project"]}, "unpaired_electrons": {"+1": 0, "0": 1, "-1": 0}, "capture_of_a_carrier": {"charge_before": 0, "captures": "electron", "zero_phonon_line_eV": 1.05, "relaxation_energy_eV": 0.28, "mean_phonon_energy_meV": 29, "huang_rhys_factor": 9.8, "classical_barrier_to_nonradiative_capture_eV": 0.52, "emission_peak_if_radiative_eV": 0.76, "emission_width_at_300_K_eV": 0.3}}, "structure": {"cell": {"a": 10.573, "b": 3.605, "c": 4.424}, "sites": [["Ge", "4c", 0.1244, 0.25, 0.1302], ["S", "4c", 0.3476, 0.25, 0.9902]], "relaxed_in": "r²SCAN+rVV10", "starting_structure": "a measured one from the Crystallography Open Database"}, "ground_state": {"method": "r²SCAN+rVV10", "program": "our DFT code", "energy_above_hull_meV_per_atom": 20, "magnetic_order": "none"}, "notes_on_the_results": {"notes": ["Aligned by the mean electrostatic potential, HSE06's valence-band top lies 0.20 eV below r²SCAN+rVV10's, and its conduction-band bottom 0.21 eV above r²SCAN+rVV10's, whose gap is 1.28 eV with the supercell's settings. Unless it is said below, a deep level stays put while those edges move, so its depth changes by that edge's shift.", "At a charge of −1, it has 3 S at 2.56 Å and 2 Ge at 3.08 Å, where Ge had 3 S at 2.43 Å. At a charge of 0, with one unpaired electron and 35% of the atoms' spin on one Ga, it has 3 S at 2.42 Å, where Ge had 3 S at 2.43 Å. At a charge of +1, it has 3 S at 2.29 to 2.33 Å, where Ge had 3 S at 2.43 Å, and lies 0.3 Å off the site.", "These energies put the crystal 20 meV per atom above its competing phases of other formulas, which is within the functional's error, so it is taken as level with them, which narrows the chemical potentials' range or fixes them.", "At a charge of 0 the defect can capture an electron from the conduction-band bottom, which frees 1.05 eV. The atoms then move, by 2.7 amu^½ Å in mass-weighted distance, and give 0.28 eV to phonons, so the emission peaks at 0.76 eV. Of that relaxation, 0.06 eV is the correction for the cell's size, mostly for the ions' polarisation beyond it. The motion and its forces are only those within the cell. By the forces that set off that motion, the phonons' mean energy is 29 meV, and so the Huang–Rhys factor is 9.8. That makes the band 0.21 eV wide at half its height in the cold, and 0.30 eV at 300 K. The two states' parabolas cross 0.52 eV up, which is the classical barrier to capture without light. Any error in HSE06's gap passes into these energies. Stiff modes rule the phonons' mean energy, so the Huang–Rhys factor is a lower bound. In our tests in GaN, this method's emission peaks were 0.15 to 0.9 eV too low."]}, "run_times": {"this_property": ["Our DFT code, r²SCAN single point, 2 runs (8 atoms): 4 s (60 k-points) and 7 s (240 k-points) on 4 vCPUs (AMD EPYC).", "Our DFT code, r²SCAN single point with band energies, 3 runs (8 atoms): from 4 s (60 k-points, bands at 14 k-points) to 10 s (60 k-points, bands at 100 k-points) on 4 vCPUs (AMD EPYC), summing to 21 s.", "Our DFT code, HSE06 single point with band energies (8 atoms, 96 k-points, bands at 3 k-points): 56 s on 16 vCPUs (AMD EPYC).", "Our DFT code, r²SCAN DFPT Γ-point phonons, permittivity and Born charges with their ground state (8 atoms, 120 k-points, 576-point k-mesh for the density and further k-points of its own for the field's response): 55 s on 16 vCPUs (AMD EPYC).", "pydefect, finite-size charge corrections, 8 runs: 2 s each on 4 vCPUs (AMD EPYC), summing to 16 s.", "Its runs, timed or not, include those on the perfect crystal, and any on an element, but not those behind its hull of competing phases."]}}